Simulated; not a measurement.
{"material": "amorphous Mg₀.₆Zn₀.₄O₀.₈₆N₀.₁ on GaN", "family": "amorphous insulators on GaN and silicon carbide", "design": {"channel": "GaN", "host": "Mg", "guest": "Zn", "share": 0.4, "nitrogen": 0.1}, "what": "one cell of amorphous Mg₀.₆Zn₀.₄O₀.₈₆N₀.₁", "formula": "Mg42Zn28N6O61", "method": "Quenched from the melt with the learned potential PET-MAD, which also gave the vibrations, and relaxed with its cell in r²SCAN (our DFT code). The gap with vibrations is from one snapshot, so its difference from the gap at rest is noisy. A gap is at Γ. It passes over one filled level for every 20 anions, and up to as many empty ones that are spread over fewer than ten atoms. The optical permittivity is from r²SCAN in VASP.", "check_against_measurements": {"summary": "Barriers for holes were compared with 18 photoemission values from three groups, mostly of simple oxides on GaN. A change of insulator within one group's values was 0.63 eV off, against 1.03 eV for predicting no change, but among the metal oxides alone it was hardly better than predicting no change. Barriers for electrons failed the same check (1.6 eV off, no better than no change), and oxynitrides, the interface's own dipole and the other properties are unchecked.", "properties": {"barrier for holes": {"bar": "missed, with an error in a change of 0.63 eV, where 0.5 was allowed and predicting no change gives 1.03", "least_change_taken_as_resolved": "0.65 eV"}}, "failed": {"barrier for electrons": "an error in a change of 1.63 eV, against a bar of 0.50 and 1.60 for predicting no change"}}, "known_limit": "Against 12 measured cases on GaN and SiC, ten of this method's conduction edges were within about 0.8 eV, as often high as low. MgO's was about 3 eV too low, and that of an oxide of Al and Ti 1.5 eV too high. So a change in the barrier for electrons between insulators was no better than predicting none.", "caveats": ["By our own rule, a cell is partly crystallised if its cations' strongest Bragg peak is over half a perfect crystal's. Glassy ones have 0.15 to 0.4 of it, and some lie between.", "The hybrid's gaps of these glasses can miss those of real films by about 2 eV either way. Silica's is 9.9 eV against a measured 8.9 (Afanas'ev and Stesmans, 2000), and MgO's barriers on GaN are 2.3 eV for holes and 0.1 for electrons, against a measured 1.2 and 2.8 (Supardan and colleagues, 2019)."], "quench_ps": 15.0, "partly_crystallised": false, "density_g_cm3": 3.96, "optical_permittivity_zz": 3.668, "gap_ev": {"r2scan": 1.786, "hse06": 2.693, "dielectric_dependent_pbe0": 3.603, "dielectric_dependent_pbe0_with_vibrations": 3.429}, "cations": {"Mg": {"anions_around": 4.476, "median_bond_angstrom": 2.03}, "Zn": {"anions_around": 3.714, "median_bond_angstrom": 1.977}}, "largest_force_left_ev_angstrom": 0.037, "structure_from_learned_potential": {"lattice_angstrom": [[11.815, 0.0, 0.0], [0.0, 11.815, 0.0], [0.0, 0.0, 11.815]], "sites_fractional": [["Mg", 0.9773, 0.2736, 0.9847], ["Zn", 0.696, 0.9186, 0.4723], ["N", 0.946, 0.7085, 0.9402], ["Mg", 0.8502, 0.0971, 0.8798], ["O", 0.0536, 0.0578, 0.552], ["O", 0.5802, 0.5971, 0.1964], ["O", 0.8334, 0.7451, 0.1495], ["O", 0.2572, 0.1247, 0.9778], ["Mg", 0.3126, 0.387, 0.6452], ["Mg", 0.7862, 0.124, 0.2992], ["O", 0.2378, 0.8358, 0.4282], ["O", 0.6153, 0.3368, 0.8332], ["Zn", 0.3187, 0.8678, 0.27], ["O", 0.9095, 0.9517, 0.7983], ["Mg", 0.2103, 0.1761, 0.13], ["O", 0.5847, 0.8362, 0.0736], ["O", 0.7992, 0.9876, 0.0132], ["Mg", 0.4493, 0.6086, 0.2982], ["Zn", 0.0188, 0.8255, 0.8305], ["O", 0.4226, 0.9614, 0.3478], ["O", 0.445, 0.4931, 0.6935], ["O", 0.0092, 0.412, 0.8936], ["Mg", 0.5614, 0.8003, 0.9071], ["Mg", 0.1153, 0.4028, 0.7676], ["Mg", 0.8862, 0.5699, 0.6222], ["Mg", 0.6573, 0.4556, 0.242], ["Mg", 0.1808, 0.8955, 0.0425], ["Mg", 0.5776, 0.2409, 0.4473], ["O", 0.7937, 0.5048, 0.3288], ["Zn", 0.0715, 0.4679, 0.0364], ["Mg", 0.7461, 0.4161, 0.8968], ["O", 0.3404, 0.2802, 0.1771], ["Mg", 0.7352, 0.4274, 0.4723], ["O", 0.4624, 0.1891, 0.3405], ["Zn", 0.3035, 0.5175, 0.4491], ["O", 0.0724, 0.663, 0.2551], ["Mg", 0.4111, 0.3508, 0.3317], ["Zn", 0.964, 0.5376, 0.2946], ["O", 0.7074, 0.5411, 0.9916], ["Mg", 0.0697, 0.4728, 0.5259], ["Zn", 0.6658, 0.7409, 0.1899], ["O", 0.678, 0.577, 0.5457], ["Mg", 0.8144, 0.3386, 0.6837], ["Mg", 0.2836, 0.8468, 0.7963], ["Mg", 0.5075, 0.1967, 0.1752], ["Zn", 0.141, 0.6642, 0.6867], ["Zn", 0.8503, 0.8354, 0.9934], ["O", 0.5793, 0.3993, 0.3797], ["O", 0.3188, 0.4905, 0.2884], ["O", 0.8967, 0.0018, 0.279], ["Zn", 0.5654, 0.7095, 0.5079], ["Mg", 0.1564, 0.1805, 0.5883], ["Mg", 0.7795, 0.8796, 0.7218], ["N", 0.0552, 0.404, 0.3513], ["O", 0.8319, 0.9432, 0.5659], ["O", 0.3294, 0.9255, 0.1092], ["N", 0.6697, 0.2992, 0.5809], ["Zn", 0.3321, 0.3971, 0.0588], ["O", 0.8036, 0.4949, 0.7599], ["O", 0.0377, 0.9074, 0.1278], ["Zn", 0.5735, 0.2527, 0.6965], ["Mg", 0.513, 0.8606, 0.702], ["Zn", 0.2473, 0.6223, 0.9527], ["O", 0.6465, 0.0901, 0.2054], ["Zn", 0.6462, 0.9911, 0.0748], ["O", 0.8739, 0.2055, 0.1783], ["N", 0.4536, 0.1679, 0.7648], ["Zn", 0.3187, 0.1027, 0.3559], ["Zn", 0.305, 0.2175, 0.8507], ["Mg", 0.0319, 0.7373, 0.105], ["Mg", 0.4276, 0.629, 0.7908], ["Zn", 0.9424, 0.5706, 0.844], ["O", 0.0954, 0.2981, 0.1156], ["Mg", 0.385, 0.0213, 0.9923], ["Zn", 0.5435, 0.0511, 0.8359], ["N", 0.221, 0.508, 0.0676], ["O", 0.0767, 0.8121, 0.6528], ["O", 0.5653, 0.7134, 0.7585], ["Mg", 0.3116, 0.7226, 0.5326], ["O", 0.9325, 0.4807, 0.1271], ["O", 0.184, 0.6084, 0.5198], ["O", 0.8228, 0.725, 0.6761], ["O", 0.4504, 0.6699, 0.9589], ["O", 0.9978, 0.1149, 0.9627], ["O", 0.363, 0.7202, 0.2232], ["O", 0.8114, 0.2648, 0.9434], ["O", 0.8724, 0.1773, 0.4377], ["Zn", 0.95, 0.047, 0.6746], ["N", 0.4368, 0.6255, 0.4686], ["Mg", 0.0753, 0.9599, 0.2805], ["Mg", 0.8741, 0.8381, 0.2845], ["Mg", 0.2286, 0.6324, 0.1875], ["Mg", 0.1288, 0.0693, 0.8772], ["O", 0.1874, 0.0788, 0.2662], ["O", 0.6685, 0.0844, 0.4369], ["Mg", 0.19, 0.3958, 0.23], ["O", 0.351, 0.8496, 0.6428], ["O", 0.1564, 0.9085, 0.879], ["O", 0.1918, 0.7357, 0.057], ["O", 0.1986, 0.134, 0.7416], ["Mg", 0.5154, 0.4797, 0.5353], ["Mg", 0.8389, 0.6011, 0.0601], ["O", 0.1498, 0.3467, 0.6097], ["Mg", 0.9305, 0.0463, 0.1086], ["O", 0.8922, 0.4127, 0.5522], ["O", 0.6419, 0.9299, 0.7986], ["O", 0.6161, 0.3229, 0.1397], ["O", 0.3787, 0.374, 0.4972], ["Mg", 0.9308, 0.0188, 0.446], ["O", 0.8489, 0.1722, 0.7129], ["O", 0.279, 0.3726, 0.8105], ["O", 0.2909, 0.0718, 0.5233], ["Mg", 0.0918, 0.7177, 0.4109], ["Mg", 0.9679, 0.334, 0.2121], ["Zn", 0.9572, 0.3082, 0.4359], ["O", 0.037, 0.5427, 0.7009], ["Mg", 0.3923, 0.9282, 0.5016], ["O", 0.4268, 0.91, 0.8685], ["O", 0.0038, 0.8639, 0.4078], ["Zn", 0.5641, 0.2752, 0.9742], ["O", 0.5268, 0.1141, 0.0083], ["Zn", 0.4552, 0.4028, 0.8254], ["Zn", 0.7814, 0.6456, 0.4158], ["Zn", 0.1485, 0.9224, 0.5414], ["Zn", 0.7636, 0.1584, 0.5638], ["Mg", 0.5511, 0.5562, 0.0328], ["Zn", 0.7514, 0.2546, 0.0918], ["O", 0.558, 0.8695, 0.5429], ["Zn", 0.3515, 0.1011, 0.6657], ["Mg", 0.6945, 0.6227, 0.7144], ["O", 0.2656, 0.6755, 0.7964], ["O", 0.7251, 0.792, 0.3581], ["O", 0.9412, 0.6475, 0.479], ["Zn", 0.5581, 0.031, 0.3256], ["Mg", 0.4121, 0.7814, 0.0798], ["O", 0.4699, 0.4162, 0.9858], ["Mg", 0.9297, 0.7973, 0.5633]]}, "structure_after_r2scan": {"lattice_angstrom": [[11.773, 0.091, -0.02], [0.091, 11.655, -0.046], [-0.02, -0.046, 11.955]], "sites_fractional": [["Mg", 0.9773, 0.2742, 0.9852], ["Zn", 0.6938, 0.9178, 0.4732], ["N", 0.9457, 0.7083, 0.9417], ["Mg", 0.8499, 0.0974, 0.8808], ["O", 0.0513, 0.0606, 0.5511], ["O", 0.579, 0.5981, 0.1967], ["O", 0.8316, 0.7459, 0.1494], ["O", 0.2569, 0.1273, 0.975], ["Mg", 0.3157, 0.385, 0.6427], ["Mg", 0.7842, 0.1248, 0.2982], ["O", 0.2387, 0.8357, 0.4295], ["O", 0.6144, 0.3349, 0.8329], ["Zn", 0.3151, 0.8756, 0.2681], ["O", 0.9104, 0.9537, 0.7964], ["Mg", 0.2124, 0.1719, 0.13], ["O", 0.5838, 0.8354, 0.0725], ["O", 0.7987, 0.9882, 0.0134], ["Mg", 0.4503, 0.6138, 0.302], ["Zn", 0.0174, 0.8263, 0.8344], ["O", 0.425, 0.9587, 0.3495], ["O", 0.4462, 0.4902, 0.6924], ["O", 0.011, 0.4103, 0.8926], ["Mg", 0.56, 0.799, 0.9079], ["Mg", 0.1159, 0.403, 0.7656], ["Mg", 0.8863, 0.5695, 0.6217], ["Mg", 0.6577, 0.4559, 0.2437], ["Mg", 0.1809, 0.898, 0.0428], ["Mg", 0.5716, 0.2406, 0.4505], ["O", 0.7955, 0.5028, 0.3286], ["Zn", 0.0737, 0.4674, 0.0341], ["Mg", 0.7451, 0.416, 0.894], ["O", 0.3404, 0.2782, 0.1772], ["Mg", 0.7372, 0.4243, 0.4693], ["O", 0.462, 0.1889, 0.3382], ["Zn", 0.306, 0.5175, 0.45], ["O", 0.0723, 0.6648, 0.2548], ["Mg", 0.413, 0.3529, 0.3299], ["Zn", 0.9646, 0.5388, 0.2936], ["O", 0.7059, 0.5437, 0.9888], ["Mg", 0.0699, 0.4726, 0.5235], ["Zn", 0.6655, 0.7414, 0.19], ["O", 0.6819, 0.5772, 0.5459], ["Mg", 0.8125, 0.3397, 0.6797], ["Mg", 0.282, 0.8468, 0.7963], ["Mg", 0.5074, 0.1977, 0.1738], ["Zn", 0.1413, 0.6638, 0.6874], ["Zn", 0.8487, 0.8347, 0.9948], ["O", 0.5812, 0.3986, 0.3782], ["O", 0.3192, 0.4936, 0.2895], ["O", 0.8969, 0.0013, 0.2799], ["Zn", 0.5655, 0.7088, 0.5148], ["Mg", 0.1589, 0.1795, 0.5878], ["Mg", 0.7801, 0.8831, 0.7213], ["N", 0.0576, 0.4023, 0.3499], ["O", 0.83, 0.9458, 0.5662], ["O", 0.3302, 0.9315, 0.1083], ["N", 0.6654, 0.303, 0.5806], ["Zn", 0.3306, 0.3906, 0.0553], ["O", 0.8039, 0.4948, 0.7594], ["O", 0.0385, 0.9078, 0.1287], ["Zn", 0.5724, 0.2504, 0.6956], ["Mg", 0.5119, 0.8634, 0.7052], ["Zn", 0.2549, 0.6226, 0.9551], ["O", 0.6456, 0.0893, 0.205], ["Zn", 0.6459, 0.991, 0.0741], ["O", 0.8726, 0.2055, 0.1798], ["N", 0.4522, 0.1655, 0.7623], ["Zn", 0.3191, 0.1048, 0.3585], ["Zn", 0.3045, 0.2168, 0.8474], ["Mg", 0.0348, 0.736, 0.1034], ["Mg", 0.4274, 0.627, 0.7903], ["Zn", 0.942, 0.5706, 0.8432], ["O", 0.0959, 0.2954, 0.1146], ["Mg", 0.3862, 0.0223, 0.9895], ["Zn", 0.546, 0.0532, 0.8367], ["N", 0.222, 0.5072, 0.0693], ["O", 0.0778, 0.8142, 0.6518], ["O", 0.5634, 0.7121, 0.7594], ["Mg", 0.31, 0.7236, 0.5355], ["O", 0.9339, 0.4806, 0.1261], ["O", 0.1841, 0.6079, 0.521], ["O", 0.8234, 0.7262, 0.6755], ["O", 0.4466, 0.6685, 0.9592], ["O", 0.9974, 0.1131, 0.9643], ["O", 0.3628, 0.7246, 0.2247], ["O", 0.8109, 0.265, 0.9461], ["O", 0.8666, 0.1806, 0.4365], ["Zn", 0.9505, 0.0493, 0.6741], ["N", 0.4377, 0.6262, 0.4712], ["Mg", 0.0723, 0.96, 0.2814], ["Mg", 0.8742, 0.8356, 0.2854], ["Mg", 0.2312, 0.6326, 0.1891], ["Mg", 0.128, 0.0701, 0.877], ["O", 0.1898, 0.074, 0.267], ["O", 0.6658, 0.0839, 0.4359], ["Mg", 0.192, 0.3959, 0.2278], ["O", 0.349, 0.8553, 0.644], ["O", 0.1555, 0.9071, 0.8812], ["O", 0.1963, 0.7371, 0.0589], ["O", 0.1964, 0.13, 0.7412], ["Mg", 0.5189, 0.477, 0.537], ["Mg", 0.8384, 0.601, 0.0587], ["O", 0.1528, 0.3471, 0.6089], ["Mg", 0.9292, 0.0467, 0.1087], ["O", 0.8931, 0.4113, 0.5509], ["O", 0.6432, 0.9279, 0.8024], ["O", 0.614, 0.3256, 0.1391], ["O", 0.3825, 0.371, 0.4956], ["Mg", 0.9279, 0.02, 0.4471], ["O", 0.8457, 0.1737, 0.7134], ["O", 0.28, 0.3736, 0.8068], ["O", 0.2916, 0.0742, 0.5229], ["Mg", 0.093, 0.7165, 0.411], ["Mg", 0.9693, 0.3333, 0.2112], ["Zn", 0.9594, 0.3065, 0.4322], ["O", 0.036, 0.5436, 0.7016], ["Mg", 0.3928, 0.9278, 0.5007], ["O", 0.426, 0.9103, 0.8667], ["O", 0.0028, 0.8636, 0.4099], ["Zn", 0.566, 0.2749, 0.9737], ["O", 0.5272, 0.1143, 0.0076], ["Zn", 0.4537, 0.4005, 0.8245], ["Zn", 0.7824, 0.6447, 0.4175], ["Zn", 0.1482, 0.9234, 0.5411], ["Zn", 0.7603, 0.1576, 0.5634], ["Mg", 0.5496, 0.5539, 0.0345], ["Zn", 0.7513, 0.2572, 0.0925], ["O", 0.5585, 0.871, 0.548], ["Zn", 0.3482, 0.0864, 0.6711], ["Mg", 0.6955, 0.6242, 0.7137], ["O", 0.2656, 0.6744, 0.7966], ["O", 0.7265, 0.792, 0.3582], ["O", 0.9427, 0.6459, 0.4795], ["Zn", 0.5573, 0.0314, 0.3229], ["Mg", 0.4115, 0.7824, 0.082], ["O", 0.4677, 0.4148, 0.9832], ["Mg", 0.9309, 0.7978, 0.564]]}, "run_times": ["r²SCAN and HSE06 on the channel's crystal in our DFT code (4 atoms): 11 s on 16 vCPUs (Intel Xeon).", "melt, quench and vibrations of the glass with PET-MAD, 6 runs (137 atoms): 4,826 to 5,172 s each on 4 vCPUs (AMD EPYC).", "r²SCAN relaxation of the glass in our DFT code, 6 runs (137 atoms): 241 to 617 s each on 16 vCPUs (AMD EPYC, Intel Xeon).", "levels of the glass in our DFT code, once with HSE06 and twice with dielectric-dependent PBE0, 6 runs (137 atoms): 644 to 984 s each on 16 vCPUs (Intel Xeon).", "melt and quench of the insulator on the channel with PET-MAD, 10 runs (323 atoms): 1,481 to 2,427 s each on 16 vCPUs (AMD EPYC).", "r²SCAN relaxation of the stack in our DFT code, 10 runs (413 atoms): 422 to 1,363 s each on 16 vCPUs (Intel Xeon)."]}